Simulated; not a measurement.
{"formula": "NaLiZrSe3", "space_group": "P2_1/m", "property": "refractive index and optical absorption", "method": {"name": "r²SCAN by independent particles, moved to HSE06's gap, without excitons, local fields, phonons or spin–orbit coupling", "program": "dft", "known_error": "In our tests on 54 crystals with direct gaps over 1.2 eV, it missed the refractive index measured below the gap by 3% on average, while Abbe numbers were about a quarter too high, and absorption near the edge was often only half the measured."}, "notes": ["The onsets share the error of HSE06's gap. In our tests on 150 semiconductors to which it gave 1 to 4 eV, HSE06 missed the measured gap by 0.3 eV on average, and was up to about 1 eV too narrow in ionic ones.", "The remaining notes are on the crystal's structure and ground state.", "The gap in r²SCAN is typically 20 to 30% too narrow, by our tests."], "caution": "Some of these results are doubtful; see the notes after them.", "values": {"refractive_index_at_long_wavelengths": 2.56, "electronic_permittivity": 6.55, "refractive_index_at_589_nm": 3.14, "refractive_index_at_589_nm_by_polarisation": {"at 39° from a": 2.68, "at 49° from c": 2.91, "along b": 3.74}, "birefringence_at_long_wavelengths": 0.321, "birefringence_at_589_nm": 1.061, "abbe_number": null, "onset_of_direct_absorption_at_1_per_μm_eV": 2.1, "onset_above_band_gap_eV": 0.22, "onset_of_direct_absorption_at_10_per_μm_eV": 2.24, "direct_absorption_at_589_nm_per_μm": 1.2, "efficiency_of_an_ideal_solar_cell_0.5_μm_thick_by_direct_absorption_percent": 18.8}, "structure": {"cell": {"a": 7.32, "b": 3.932, "c": 10.091, "beta": 100.25}, "sites": [["Na", "2e", 0.1148, 0.25, 0.1654], ["Li", "2e", 0.8291, 0.25, 0.4442], ["Zr", "2e", 0.3753, 0.25, 0.8207], ["Se", "2e", 0.0464, 0.25, 0.6775], ["Se", "2e", 0.4952, 0.25, 0.3143], ["Se", "2e", 0.7171, 0.25, 0.0065]], "relaxed_in": "r²SCAN", "starting_structure": "a calculated one from the Alexandria database"}, "ground_state": {"method": "r²SCAN", "program": "dft", "energy_above_hull_meV_per_atom": 28, "magnetic_order": "none"}, "notes_on_the_results": {"notes": ["Every transition is moved up by 0.42 eV, which makes the least direct gap 1.93 eV, as in HSE06. The band gap in HSE06 is 1.87 eV, and without phonons nothing is absorbed between the two.", "The transition across r²SCAN's least direct gap, at Γ, is forbidden or nearly so: its Kane energy 2|p|²/m is under 0.01 eV. The first transition at that point whose mean Kane energy is 1 eV or more lies 0.16 eV higher.", "Some polarisation reaches 1 per μm at 2.08 eV, and at 2.41 eV all of them do, a spread of 0.33 eV. The first polarisation lies along b and the last at 20° from a, 90° apart.", "Up to 9 eV, the mean ε₂, smoothed by 0.1 eV, has peaks of 2.7 at 2.3 eV, 8.5 at 3.6 eV and 7.8 at 5.5 eV.", "Light of 589 nm lies above the direct gap, so the index there is the real part of a complex one, which we haven't tested and which can change fast with the wavelength. The mean index rises by 0.0559 from 656 to 486 nm, for an Abbe number of 38.5, which doesn't count, since the crystal absorbs at or near those wavelengths.", "Sunlight (AM1.5G) offers 17.6 mA/cm² above the band gap of 1.87 eV, of which a film 500 nm thick on a mirror, with no reflection at its front, absorbs 13.0 by direct transitions. With only the radiative loss of a perfect absorber with that gap, a film's efficiency would be 18.8%.", "Spin–orbit coupling, which is left out, narrows the band gap by 0.07 eV, and may move the onsets by as much."]}, "run_times": {"this_property": ["HSE06 single point with band energies (12 atoms, 70 k-points, bands at 4 k-points): 54 s on 16 vCPUs (Intel Xeon).", "r²SCAN single point with independent-particle optics (12 atoms, 60 k-points, 30-point k-mesh for the optics, 135 bands, k·p interpolation between the k-points): 61 s on 4 vCPUs (Intel Xeon).", "r²SCAN single point with independent-particle optics (12 atoms, 60 k-points, 1 k-point for the optics, 31 empty bands): 20 s on 4 vCPUs (Intel Xeon).", "Together these used 20 vCPU-minutes."]}}